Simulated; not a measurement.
{"formula": "C28H18N4O4S4", "space_group": "P-1", "property": "band gap", "method": {"name": "HSE06, without phonons or spin–orbit coupling, but for the values that name the coupling", "program": "dft", "known_error": ""}, "notes": ["Coordinates of k are in the reciprocal axes of the conventional cell."], "structure": {"cell": {"a": 5.255, "b": 8.506, "c": 14.138, "alpha": 80.17, "beta": 86.37, "gamma": 84.47}, "sites": [["C", "2i", 0.0192, 0.0069, 0.0504], ["C", "2i", 0.0691, 0.9062, 0.4123], ["C", "2i", 0.084, 0.0358, 0.2423], ["C", "2i", 0.096, 0.4769, 0.6572], ["C", "2i", 0.1133, 0.047, 0.7804], ["C", "2i", 0.1018, 0.0565, 0.3467], ["C", "2i", 0.1445, 0.0612, 0.8749], ["C", "2i", 0.2195, 0.0869, 0.0753], ["C", "2i", 0.2516, 0.102, 0.1699], ["C", "2i", 0.2547, 0.5334, 0.7941], ["C", "2i", 0.3375, 0.119, 0.3669], ["C", "2i", 0.3716, 0.4284, 0.629], ["C", "2i", 0.4473, 0.4189, 0.7883], ["C", "2i", 0.4705, 0.4964, 0.9545], ["H", "2i", -0.003, 0.3727, 0.6904], ["H", "2i", -0.0036, 0.5403, 0.5948], ["H", "2i", 0.0575, 0.8573, 0.6356], ["H", "2i", 0.2458, 0.1, 0.7248], ["H", "2i", 0.3009, 0.126, 0.8896], ["H", "2i", 0.3537, 0.1414, 0.0209], ["H", "2i", 0.3817, 0.3469, 0.577], ["H", "2i", 0.4071, 0.167, 0.1859], ["H", "2i", 0.4705, 0.5348, 0.5999], ["O", "2i", 0.0847, 0.587, 0.7248], ["O", "2i", 0.5034, 0.3425, 0.7115], ["N", "2i", 0.0373, 0.7873, 0.4626], ["N", "2i", 0.4771, 0.8315, 0.6161], ["S", "2i", 0.215, 0.6181, 0.899], ["S", "2i", 0.356, 0.6362, 0.1138]], "relaxed_in": "r²SCAN+rVV10", "starting_structure": "a measured one from the Crystallography Open Database"}, "values": {"band_gap_eV": 1.89, "gap_type": "indirect", "valence_top_at": "zone-boundary point k = (0, 0.5, 0.5)", "conduction_bottom_at": "zone-boundary point k = (0.5, 0, 0.5)", "least_direct_gap_eV": 2.06, "least_direct_gap_at": "zone-boundary point k = (0.5, 0, 0.5)", "band_gap_with_spin_orbit_eV": 1.89}, "ground_state": {"method": "r²SCAN+rVV10", "program": "dft", "energy_above_hull_meV_per_atom": 369, "band_gap_eV": 1.17, "magnetic_order": "none"}, "notes_on_the_results": {"notes": ["Spin–orbit coupling doesn't change the gap in r²SCAN on this structure, and so is taken not to change HSE06's.", "The remaining notes are on the crystal's structure and ground state.", "Its volume ends 7% smaller than in the measured structure from which it began. The calculation leaves out thermal and zero-point expansion."]}, "run_times": {"this_property": ["HSE06 single point with band energies (58 atoms, 20 k-points, bands at 7 k-points): 34 s on 32 vCPUs (AMD EPYC).", "r²SCAN single point, 2 runs (58 atoms): 8 s (20 k-points) and 24 s (72 k-points) on 16 vCPUs (AMD EPYC).", "r²SCAN single point with band energies, 2 runs (58 atoms, 20 k-points): 17 s (bands at 52 k-points) and 20 s (bands at 71 k-points) on 16 vCPUs (AMD EPYC).", "r²SCAN+SOC single point with band energies (58 atoms, 20 k-points, with a search for the band edges over many further k-points): 24 s on 16 vCPUs (AMD EPYC).", "Together these used 43 vCPU-minutes.", "Of these, the runs added for a study of the band edges with spin–orbit coupling (methods run: r²SCAN, r²SCAN+SOC) used 25 vCPU-minutes.", "A calculation may also rest on runs that weren't added for it."]}}